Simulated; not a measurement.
{"formula": "Sn3O4", "space_group": "P4_2/mbc", "property": "large polarons", "method": {"name": "r²SCAN, by Fröhlich's model and Feynman's solution of it, from the band masses, the Born charges and the vibrations at Γ", "program": "dft", "known_error": "In our tests on six simple semiconductors and halides, the electrons' coupling lay within 20% of the value that follows from measurements in five (listed by Devreese, arXiv:cond-mat/0004497) and was half of it in CuCl (whose measured phonon we took from memory), and holes, edges of d or f bands and compounds of Pb, Bi or Po weren't tested."}, "notes": ["Spin–orbit coupling is left out. Where an edge is made of the levels of Sn, other than s levels, it can change that carrier's mass severalfold, and the other values change with the mass.", "Masses are in electron masses, at the polar phonons' energy from each band edge, and α is the Fröhlich coupling. The model leaves out short-range forces, which can trap a carrier whatever its α.", "The remaining notes are on the crystal's structure and ground state.", "The gap in r²SCAN is typically 20 to 30% too narrow, by our tests."], "structure": {"cell": {"a": 8.678, "c": 6.222}, "sites": [["Sn", "4d", 0, 0.5, 0.25], ["Sn", "8h", 0.1482, 0.1657, 0], ["O", "8g", 0.3314, 0.8314, 0.25], ["O", "8h", 0.1002, 0.6246, 0]], "relaxed_in": "r²SCAN", "starting_structure": "a guess, made by putting other elements into another crystal's structure, and relaxing or resizing it with learned potentials"}, "values": {"electron_frohlich_coupling": 1.11, "electron_polaron_binding_meV": 61, "electron_polaron_mass_m_e": 0.43, "hole_frohlich_coupling": 2.3, "hole_polaron_binding_meV": 129, "hole_polaron_mass_m_e": null, "mean_longitudinal_polar_phonon_meV": 55}, "ground_state": {"method": "r²SCAN", "program": "dft", "energy_above_hull_meV_per_atom": 38, "magnetic_order": "none"}, "notes_on_the_results": {"notes": ["ε∞ is 5.15 and ε₀ is 13.0, and 1/ε∞ − 1/ε₀, as a mean over directions, is 0.117. The longitudinal polar modes that screen most lie between 27 and 75 meV.", "Electrons, at Γ: the conductivity mass is 0.35, and α uses ⟨√m⟩² = 0.34. Summed over the polar modes, α is 1.11, and with a mean phonon of 55 meV the length √(ħ/2mω) is 14.3 Å. The polaron is bound by 61.4 meV, and its mass is 0.43.", "Holes, at M: the conductivity mass is 1.4, and α uses ⟨√m⟩² = 1.4, over 2 bands. Summed over the polar modes, α is 2.30, and with a mean phonon of 55 meV the length √(ħ/2mω) is 7.0 Å. The polaron is bound by 129 meV, and its mass is 2.3. With the band's anisotropy, the coupling adds to the polaron's mass, to first order, as α = 2.54 would in a round band. The bands' mixing, which is left out, would make the polaron heavier. By direction and band, the masses run from about 0.60 to 6.5 or more, so one mass stands for them only roughly. The band is no ellipsoid, and by a rough estimate its warping could change the polaron's mass by over a fifth. So the polaron's mass counts as no value.", "Each band within 0.12 eV of an edge is calculated out to 0.4 Å⁻¹ from it, and interpolated smoothly between the calculated directions. The conductivity mass is from the carriers' mean squared speed in those bands, by Boltzmann's weights. Their kT is set to two fifths of the phonons' energy, so that a parabolic band's current would be carried at that energy.", "For the coupling and the range of masses, a band is taken as a parabola in each direction, which understates α and the polaron's mass where it flattens further out. Where it doesn't reach the phonons' energy, the parabola is fitted where it comes nearest to that, and is rough. In the coupling, a split-off band counts by its Boltzmann factor at 300 K, or is left out if it's over 0.04 eV away and flat in some direction. A polaron's mass is the conductivity mass times the factor that Feynman's whole solution gives for the ellipsoid that best fits its band."]}, "run_times": {"this_property": ["r²SCAN DFPT Γ-point phonons, permittivity and Born charges with their ground state (28 atoms, 45 k-points, further k-points of its own for the field's response): 2.0 min on 16 vCPUs (AMD EPYC).", "r²SCAN single point with band energies, 2 runs (28 atoms, 24 k-points, bands at 49 k-points): 19 s each on 16 vCPUs (AMD EPYC).", "r²SCAN single point with band energies (28 atoms, 24 k-points, bands at 169 k-points): 86 s on 4 vCPUs (Intel Xeon).", "Together these used 47 vCPU-minutes."]}}